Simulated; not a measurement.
{"formula": "Sc5SbAs4", "space_group": "I4/m", "property": "Bader charges", "method": {"name": "r²SCAN, with Bader's analysis of the density", "program": "our DFT code", "known_error": "In our tests on over 100 crystals, our DFT code's and VASP's mean charges of an element differed by 0.01 e in the median, and by about 0.3 e at most, in perchlorates, where our DFT code's match a calculation with all the electrons."}, "notes": ["A Bader charge is not an oxidation state: in a salt it's usually smaller, and in an alloy it also counts how the atoms share the space.", "Our own script averages the atoms' charges, and gives any maximum of the density on a bond between two like atoms of a non-metal or metalloid to those atoms.", "Electrons between the atoms, as in an electride, count as an atom's unless the density has a maximum there.", "The values leave out spin–orbit coupling."], "values": {"mean_charges_e": {"Sc": 1.66, "Sb": -1.51, "As": -1.69}, "mean_basin_volumes_Å3": {"Sc": 11.3, "Sb": 34.9, "As": 30.9}}, "structure": {"cell": {"a": 8.78, "c": 5.577}, "sites": [["Sc", "2a", 0, 0, 0], ["Sc", "8h", 0.1886, 0.3965, 0], ["Sb", "2b", 0, 0, 0.5], ["As", "8h", 0.1032, 0.7004, 0]], "relaxed_in": "r²SCAN", "starting_structure": "a calculated one from the Alexandria database"}, "ground_state": {"method": "r²SCAN", "program": "our DFT code", "energy_above_hull_meV_per_atom": 28, "magnetic_order": "none"}, "run_times": {"this_property": ["Our DFT code, r²SCAN single point with Bader charges (10 atoms, 384 k-points): 23 s on 4 vCPUs (AMD EPYC)."]}}